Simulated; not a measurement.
{"formula": "GaCr4S8", "space_group": "F-43m", "property": "surface energy and work function", "of": {"face": "(3 1 1)", "terminations": ["Cr, with 2 S (out of 3 S) at 0.69 Å and Cr at 1.40 Å beneath it as cut", "S (out of 3 S), with S at 0.12 Å, Ga at 0.40 Å and 2 Cr at 0.84 Å beneath it as cut"]}, "method": {"name": "r²SCAN on a slab", "program": "dft", "known_error": "In our r²SCAN tests on four faces of Fe and Ni, work functions were 0.25 to 1.0 eV too low, and Fe's mean surface energy matched measurement; other magnets' are untested."}, "notes": ["The slab was started in the crystal's magnetic order, and no other was tried at the face.", "The surface stress is rough: in our test on one face of a metal, it went from 0.8 to 1.9 N/m with the mesh and the thickness.", "The moments are sizes, for each element's outermost atoms, however deep those lie. Each is within a sphere whose radius is about 0.4 of its atom's shortest bond, so a change in that bond at the face changes the value by that alone.", "The cut isn't flat, but goes round some atoms.", "The cut breaks 8.6 Cr–S (2.47 Å) and 1.2 Ga–S (2.29 Å) bonds per nm², for the two new faces together.", "The slab's two sides differ, so its energy and stress are their means, and any pair of numbers is in the order of the terminations.", "The slab is bare and stoichiometric. A learned potential (PET-OMat) chose its cut and starting positions, from which r²SCAN relaxed it, with its middle held. A reconstruction may have been missed, and no other thickness was tried.", "The remaining notes are on the crystal's structure and ground state.", "Without a U, r²SCAN can turn an insulating sulfide or selenide with moments into a metal, as r²SCAN did GaV₄S₈ in our tests, though most such metals had no gap in HSE06 either.", "r²SCAN can give a metal moments that are too large, or that the real one lacks, and can choose the wrong order."], "caution": "Some of these results are doubtful; see the notes after them.", "structure": {"cell": {"a": 9.879}, "sites": [["Ga", "4a", 0, 0, 0], ["Cr", "16e", 0.3825, 0.3825, 0.3825], ["S", "16e", 0.134, 0.134, 0.134], ["S", "16e", 0.6189, 0.6189, 0.6189]], "relaxed_in": "r²SCAN", "starting_structure": "a calculated one from the Materials Project", "slab": {"atoms": 52, "thickness_A": 11.9, "surface_cell": {"a": 6.99, "b": 12.1, "gamma": 106.8}}}, "values": {"mean_surface_energy_J_per_m2": 0.56, "work_function_eV": [4.92, 5.82], "mean_tensile_surface_stress_averaged_over_directions_N_per_m": 0.5, "outer_atoms_move_out_from_slab_middle_A": [{"Cr": -0.24}, {"S": -0.01}], "moment_within_spheres_of_topmost_atoms_μB": [{"Cr": 2.7}, {"Cr": 2.54}], "their_moment_within_spheres_in_the_crystal_μB": [{"Cr": 2.64}, {"Cr": 2.64}]}, "ground_state": {"method": "r²SCAN", "program": "dft", "energy_above_hull_meV_per_atom": 13, "magnetic_order": "ferromagnetic"}, "notes_on_the_results": {"notes": ["Relaxing moves Ga atoms by up to 1.0 Å, so the values are of a face that has rearranged, and may no longer end as it was cut.", "The remaining notes are on the crystal's structure and ground state.", "The ground state's Fermi level lies less than 0.1 eV below a gap of about 0.5 eV, with 1 hole between them for every 13 atoms."]}, "run_times": {"this_property": ["The learned potential PET-OMat, first guess at the structure, which DFT may not use (13 atoms): 10 s on 4 vCPUs (AMD EPYC).", "The learned potential PET-OMat, screening and relaxations of candidate slabs, 3 runs (at most 96 atoms): from 83 s (1 face) to 3.8 min (7 faces) on 16 vCPUs (AMD EPYC), summing to 6.9 min.", "r²SCAN relaxation in a fixed cell, 3 runs (spin-polarised, cell with vacuum, 5 steps): from 26 s (26 atoms, 36 k-points) to 2.0 min (52 atoms, 18 k-points) on 16 vCPUs (AMD EPYC), summing to 3.1 min.", "r²SCAN single point, 6 runs (spin-polarised): from 65 s (26 atoms, 64 k-points, cell with vacuum) to 4.3 min (52 atoms, 64 k-points, cell with vacuum) on 16 vCPUs, summing to 13 min.", "Together these used 6.1 vCPU-hours.", "These runs were for 3 cuts of its faces together."]}}